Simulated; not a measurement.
{"formula": "YCu5", "space_group": "P6/mmm", "property": "surface energy and work function", "of": {"face": "(1 0 -1 1)", "terminations": ["half a plane of Cu, with Cu at 0.49 Å and Cu at 0.98 Å beneath it as cut", "half a plane of Cu, with YCu2 at 0.98 Å beneath it as cut"]}, "method": {"name": "r²SCAN on a slab", "program": "dft", "known_error": "In our r²SCAN tests, work functions were 0.2 eV too low on average and up to 0.7 (37 faces of 16 crystals), and five elements' mean surface energies within 21% of measurement; compounds' are untested."}, "notes": ["The surface stress is rough: in our test on one face of a metal, it went from 0.8 to 1.9 N/m with the mesh and the thickness.", "The cut leaves half of one plane on each side, and a face that ends in a whole plane can have very different values.", "The cut breaks 32.1 Cu–Cu (2.48 to 2.89 Å) and 28.7 Y–Cu (2.89 to 3.21 Å) bonds per nm², for the two new faces together.", "The slab's two sides differ, so its energy and stress are their means, and any pair of numbers is in the order of the terminations.", "The slab is bare and stoichiometric. A learned potential (PET-OMat) chose its cut and starting positions, from which r²SCAN relaxed it, with its middle held. A reconstruction may have been missed, and no other thickness was tried."], "caution": "The crystal's structure or ground state is in some doubt; see the notes after the results.", "values": {"mean_surface_energy_J_per_m2": 1.62, "work_function_eV": [4.24, 3.68], "mean_tensile_surface_stress_averaged_over_directions_N_per_m": 1.0, "outer_atoms_move_out_from_slab_middle_A": [{"Cu": -0.16}, {"Cu": -0.18}]}, "structure": {"cell": {"a": 4.998, "c": 4.033}, "sites": [["Y", "1a", 0, 0, 0], ["Cu", "2c", "1/3", "2/3", 0], ["Cu", "3g", 0.5, 0, 0.5]], "relaxed_in": "r²SCAN", "starting_structure": "a measured one from the Crystallography Open Database", "slab": {"atoms": 60, "thickness_A": 14.8, "surface_cell": {"a": 6.42, "b": 9.55, "gamma": 74.6}}}, "ground_state": {"method": "r²SCAN", "program": "dft", "energy_above_hull_meV_per_atom": 0, "magnetic_order": "none"}, "notes_on_the_results": {"notes": ["Another cut of this face gives 1.64 J/m², as the mean of its two sides.", "Another cut of this face gives 1.65 J/m².", "The remaining notes are on the crystal's structure and ground state.", "Learned potentials relaxed some other structures of this formula and put them higher, and DFT didn't calculate them, so one may still be lower."]}, "run_times": {"this_property": ["The learned potential PET-OMat, first guess at the structure, which DFT may not use (6 atoms): 8 s on 4 vCPUs (Intel Xeon).", "The learned potential PET-OMat, screening and relaxations of candidate slabs, 3 runs (at most 112 atoms): from 42 s (1 face) to 3.5 min (12 faces) on 16 vCPUs, summing to 4.9 min.", "r²SCAN relaxation in a fixed cell, 5 runs (cell with vacuum, 4 steps): from 21 s (24 atoms, 64 k-points) to 2.1 min (60 atoms, 24 k-points) on 16 vCPUs, summing to 5.4 min.", "r²SCAN single point, 6 runs: from 16 s (24 atoms, 121 k-points, cell with vacuum) to 3.4 min (60 atoms, 54 k-points, cell with vacuum) on 16 vCPUs, summing to 8.4 min.", "r²SCAN single point, 3 runs (6 atoms): from 14 s (2,057 k-points) to 38 s (2,662 k-points) on 4 vCPUs, summing to 86 s.", "Together these used 5.1 vCPU-hours.", "These runs were for 5 cuts of its faces together."]}}